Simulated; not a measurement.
{"material": "bilayer CrO₂F₂", "family": "bilayers of layered halides, oxides and other crystals", "design": {"layer": "CrO2F2"}, "joint": "bilayer CrO₂F₂", "method": "Two layers in vacuum, at 0 K, with their atoms and lattice relaxed in r²SCAN+rVV10 (PAW, 500 eV, and 700 eV for the lattice). They are also pressed up to 1.2 Å closer and relaxed again, and the lower minimum is kept. Stiffnesses are those between the layers' centres of mass, with each plane of atoms free to move as a whole, and that for shear is the mean of two directions. The parted layers keep the joint's lattice. Where a crystal has two unlike gaps that alternate, only one is calculated. Band gaps are found on a k-mesh, where any spin–orbit shift is r²SCAN's, and any shift to HSE06 is interpolated from a mesh that may be coarser. Energies and forces have no spin–orbit coupling or dipole correction. No other stacking, magnetic order or charge-density wave is sought.", "check_against_measurements": {"summary": "The gap was compared with those of 43 bulk crystals (Crystallography Open Database), 36 of them with halogens outermost. On the 40 that gave a value it was 0.02 Å too wide on average, and 0.11 Å off in a change between two of them, against 1.0 Å for predicting none. Only three had gaps under 2 Å, which came out about 0.16 Å too narrow, and without them the error is 0.09 Å against 0.46. All but one had at most 8 atoms in a layer's cell, as only half of the list does. The comparison leaves out hydroxides, which are unchecked, and five layers with pnictogens outermost that had been compared earlier, one of which was 1.1 Å wider than its bulk crystal. The stiffnesses were compared with 13 crystals' each, nearly all from a bulk crystal's elastic constants or vibrations, which needn't be a bilayer's. A change in the shear stiffness was off by a factor of 2.3, against 2.7 for predicting none, and one in the normal stiffness by a factor of 2.6, which is no better than predicting none. Without that same pnictogen the factors are 1.5 and 1.9. The work of separation is unchecked.", "properties": {"gap between the layers": {"bar": "met", "least_change_taken_as_resolved": "0.35 Å"}}, "failed": {"normal stiffness": "an error in a change of 0.96 in the logarithm, against a bar of 0.25 and 0.88 for predicting no change"}}, "start": "The layers began as they lie in a measured crystal, of space group 14 (the Crystallography Open Database's entry 4339750; Supeł et al., Inorganic Chemistry, 2007). Their gap began at 1.25 Å. Once relaxed, they were pressed 1.2 Å closer and relaxed again, which led to the same energy, within 0.002 J/m².", "spins": "The calculation has no spin polarisation, since parallel spins didn't lower the energy of one layer, as it began, by over 5 meV a cell.", "k_mesh": [11, 6], "values": {"normal_stiffness_GPa_per_nm": 53.9, "breathing_mode_per_cm": 40.1, "breathing_mode_share_of_rigid_motion": 0.85, "shear_stiffness_GPa_per_nm": 39.9, "shear_modes_per_cm": [32.1, 35.5], "gap_between_outermost_nuclei_angstrom": 1.207, "nearest_atoms": "O–O", "nearest_distance_angstrom": 2.87, "work_of_separation_J_per_m2": 0.255, "rigid_pull_angstrom_and_J_per_m2": [[-0.3615, 0.0638], [-0.1815, 0.0131], [-0.0015, 0.0], [0.1785, 0.0085], [0.3585, 0.0284], [0.5385, 0.0535], [0.7185, 0.0796], [0.8985, 0.1044], [1.0785, 0.1269]], "one_layer_as_it_lies_in_the_joint": {"method": "HSE06 plus r²SCAN's spin–orbit shift", "band_gap_eV": 4.44}, "bilayer": {"method": "HSE06 plus r²SCAN's spin–orbit shift", "band_gap_eV": 4.29}}, "structure_before_relaxing": {"lattice_angstrom": [[4.853, 0.0, 0.0], [0.0, 9.116, 0.0], [0.0, 0.0, 25.92]], "symbols": ["Cr", "Cr", "F", "O", "F", "O", "F", "F", "F", "F", "O", "O", "Cr", "Cr", "F", "F", "O", "O", "O", "O", "Cr", "Cr", "F", "O", "F", "O", "F", "F", "F", "F", "O", "O", "Cr", "Cr", "F", "F", "O", "O", "O", "O"], "positions_angstrom": [[4.584, 5.766, 11.136], [0.269, 3.35, 9.137], [1.442, 6.401, 9.857], [3.288, 5.189, 11.819], [3.869, 7.273, 10.415], [0.548, 6.381, 12.335], [0.687, 4.168, 11.018], [4.166, 4.948, 9.254], [0.984, 1.843, 9.857], [3.411, 2.715, 10.415], [1.565, 3.927, 8.454], [4.305, 2.735, 7.938], [2.157, 7.908, 9.137], [2.696, 1.208, 11.136], [1.739, 8.726, 11.018], [3.114, 0.39, 9.254], [2.974, 7.293, 7.938], [0.862, 8.485, 8.454], [1.879, 1.823, 12.335], [3.991, 0.631, 11.819], [4.584, 6.057, 16.783], [0.269, 3.641, 14.784], [1.442, 6.692, 15.505], [3.288, 5.48, 17.466], [3.869, 7.564, 16.063], [0.548, 6.672, 17.982], [0.687, 4.459, 16.666], [4.166, 5.239, 14.902], [0.984, 2.134, 15.505], [3.411, 3.006, 16.063], [1.565, 4.218, 14.101], [4.305, 3.026, 13.585], [2.157, 8.199, 14.784], [2.696, 1.499, 16.783], [1.739, 9.017, 16.666], [3.114, 0.681, 14.902], [2.974, 7.584, 13.585], [0.862, 8.776, 14.101], [1.879, 2.114, 17.982], [3.991, 0.922, 17.466]], "layer": [0, 0, 0, 0, 0, 0, 0, 0, 0, 0, 0, 0, 0, 0, 0, 0, 0, 0, 0, 0, 1, 1, 1, 1, 1, 1, 1, 1, 1, 1, 1, 1, 1, 1, 1, 1, 1, 1, 1, 1]}, "structure": {"lattice_angstrom": [[4.8422, 0.0, 0.0], [0.0, 8.7906, 0.0], [0.0, 0.0, 25.92]], "symbols": ["Cr", "Cr", "F", "O", "F", "O", "F", "F", "F", "F", "O", "O", "Cr", "Cr", "F", "F", "O", "O", "O", "O", "Cr", "Cr", "F", "O", "F", "O", "F", "F", "F", "F", "O", "O", "Cr", "Cr", "F", "F", "O", "O", "O", "O"], "positions_angstrom": [[4.578, 5.541, 11.193], [0.264, 3.22, 8.958], [1.577, 6.179, 9.81], [3.285, 4.991, 11.84], [4.0, 6.983, 10.35], [0.563, 6.149, 12.357], [0.692, 4.017, 10.947], [4.154, 4.744, 9.209], [0.845, 1.783, 9.81], [3.263, 2.587, 10.35], [1.556, 3.767, 8.302], [4.279, 2.597, 7.806], [2.157, 7.616, 8.958], [2.685, 1.146, 11.193], [1.729, 8.412, 10.947], [3.11, 0.348, 9.209], [2.984, 6.992, 7.806], [0.865, 8.162, 8.302], [1.858, 1.754, 12.357], [3.979, 0.595, 11.84], [4.578, 5.851, 16.963], [0.264, 3.53, 14.728], [1.579, 6.484, 15.571], [3.286, 5.305, 17.619], [3.998, 7.288, 16.111], [0.563, 6.475, 18.115], [0.688, 4.328, 16.712], [4.151, 5.054, 14.975], [0.842, 2.089, 15.571], [3.266, 2.893, 16.111], [1.557, 4.08, 14.081], [4.28, 2.922, 13.564], [2.157, 7.926, 14.728], [2.686, 1.456, 16.963], [1.733, 8.723, 16.712], [3.113, 0.659, 14.975], [2.984, 7.317, 13.564], [0.864, 8.476, 14.081], [1.858, 2.079, 18.115], [3.977, 0.909, 17.619]], "layer": [0, 0, 0, 0, 0, 0, 0, 0, 0, 0, 0, 0, 0, 0, 0, 0, 0, 0, 0, 0, 1, 1, 1, 1, 1, 1, 1, 1, 1, 1, 1, 1, 1, 1, 1, 1, 1, 1, 1, 1]}, "run_times": ["r²SCAN+rVV10 single points, 2 runs (20 atoms): 38 to 40 s each on 16 vCPUs (AMD EPYC, Intel Xeon).", "r²SCAN+rVV10 relaxation of the lattice in the DFT code, 2 runs (40 atoms): 875 to 904 s each on 16 vCPUs (AMD EPYC, Intel Xeon).", "r²SCAN+rVV10 relaxation, 3 runs (20 to 40 atoms): 40 to 313 s each on 16 vCPUs (AMD EPYC).", "r²SCAN+rVV10 single points, 28 runs (40 atoms): 137 to 868 s each on 16 vCPUs (AMD EPYC, Intel Xeon).", "r²SCAN+rVV10 band edges, 4 runs (20 to 40 atoms): 15 to 65 s each on 16 vCPUs (AMD EPYC, Intel Xeon).", "r²SCAN spin–orbit band edges, 2 runs (20 to 40 atoms): 96 to 382 s each on 60 vCPUs (AMD EPYC).", "HSE06 band edges, 2 runs (20 to 40 atoms): 259 to 1,737 s each on 16 vCPUs (AMD EPYC, Intel Xeon)."]}